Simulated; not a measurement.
{"material": "amorphous SiO₂/largely crystalline HfO₂ with an oxide layer of 50% La and 50% Sc", "family": "dipole layers between amorphous silica and largely crystalline hafnia", "design": {"dopant": "La", "codopant": "Sc", "share": 50}, "added_cations_1e14_per_cm2": {"La": 3.63, "Sc": 3.63}, "method": "Learned potentials made this structure. NEP89 quenched the two films, and PET-MAD relaxed them, and then, with every mass set to 25 u, melted the middle of the stack at 5000 K, held it at 3200 K for 4.5 ps, cooled it to 1400 K in 9 ps and then to 100 K, and relaxed it. r²SCAN at 500 eV (PAW, Γ point, dipole correction) then relaxed it for up to 12 steps, towards 0.12 eV/Å. Atoms tagged 0 stayed where the potentials put them, and those tagged 2 moved as one body. The undoped stacks' and crystalline oxides' values were calculated beforehand in the DFT code, with the same PAW files. A threshold shift is the vacuum step of a blank, which is the same stack with a layer of HfO₂, less this stack's.", "check_against_measurements": "This method missed its check: for six elements, differences between mean shifts were 0.32 V off, where 0.25 was allowed and predicting no change gives 0.44. That supports a large change's direction, and not its size. The other quantities are unchecked. Measured with Sc alone, in other stacks: −0.05 V for a whole film of its oxide, with fixed charge taken out (Adachi et al., ECS Transactions 11(4), 157, 2007).", "limits": "There is no silicon channel, gate metal or fixed charge, and the layer was put at the interface by hand. The potentials have no explicit long-range electrostatics. PET-MAD's energies favour large dipoles more than r²SCAN's do, so it probably exaggerates differences between layers. The slab's free faces can set its gap. The melt's height is fixed by an assumed volume for each oxide, which the added thickness mostly repeats.", "note": "This is one small glass. Its step scatters from glass to glass by 0.6 to 1.2 V, depending on the layer, so only the mean of many is a prediction. A state's shares are as the DFT code divides it among the atoms, and another division would give other shares.", "zero_of_the_shifts": "The blank only adds HfO₂ to HfO₂, which should shift nothing, yet its vacuum step lies 0.26 ± 0.05 V from that of the stack with no layer, for an unknown cause. So the zero of these shifts is unsure by about that much, and those from the blank were mostly more negative than the measured ones.", "threshold_shift_of_all_cells_V": {"mean": -0.437, "standard_error": 0.065, "cells": 128, "mean_from_the_stack_with_no_layer": -0.172}, "r2SCAN": {"vacuum_step_hafnia_less_silica_eV": -0.968, "slab_gap_eV": 4.303, "highest_filled_state_shares": {"O": 0.95, "Si": 0.02, "Hf": 0.01, "La": 0.02, "Sc": 0.01}, "lowest_empty_state_shares": {"O": 0.4, "Si": 0.0, "Hf": 0.55, "La": 0.01, "Sc": 0.04}, "threshold_shift_V": -0.617, "largest_force_left_eV_per_angstrom": 0.081, "dopants": {"La": {"effective_coordination_number": 5.85, "oxygen_bond_angstrom": 2.443, "share_of_its_oxygens_on_Si": 0.71, "share_of_its_oxygens_on_Hf": 0.46}, "Sc": {"effective_coordination_number": 5.13, "oxygen_bond_angstrom": 2.072, "share_of_its_oxygens_on_Si": 0.43, "share_of_its_oxygens_on_Hf": 0.81}}, "Si_O_Si_bridges": 38, "oxygens_on_one_Si": 20, "O_O_bonds": 0}, "structure_from_the_learned_potentials": {"cell_angstrom": [10.5, 10.5, 29.0], "elements": "O O Si O O O O Si O O O Si O O O Si O Si Si O O O O O O O Si O Si Si O O O Si O O Si O Si O Si O O O O Si O O Si O Si O O O O Si O O Si O O Si Si O O Si Si O Si Si O O O Hf O Hf O Hf Hf Hf Hf Hf O O O O O Hf O O O O O O O Hf O Hf O Hf O Hf O O Hf O Hf O Hf O O O Hf O O O O Hf O O O O O Hf O Hf Hf O O O Hf O Hf O O O O Hf O Hf O O O O O La O O O O Sc O Sc O O O O Sc La Sc O O La La", "tags": "01110110011110011111010011011001010100000110011000001100011110110000110111122212122222121112121122212221112212111122212212121121121111112222212111111111111111111111", "positions_angstrom": [[8.967, 6.445, 8.246], [2.147, 1.585, 17.841], [2.042, 6.544, 16.181], [5.032, 6.718, 9.831], [9.405, 0.626, 8.132], [10.009, 7.16, 11.873], [9.17, 5.103, 10.4], [9.169, 3.607, 6.377], [5.308, 5.463, 5.418], [9.75, 1.998, 14.08], [7.414, 8.996, 12.868], [7.275, 8.618, 14.52], [7.256, 5.273, 15.062], [7.286, 8.563, 8.009], [1.901, 3.538, 7.659], [2.151, 0.561, 16.5], [8.398, 10.35, 10.571], [1.994, 4.264, 9.074], [9.669, 10.378, 9.545], [3.346, 9.652, 10.053], [4.008, 9.13, 7.498], [3.555, 4.718, 9.256], [6.119, 5.39, 7.85], [0.86, 5.498, 8.919], [5.884, 9.942, 11.12], [9.635, 2.477, 11.465], [3.455, 10.267, 8.494], [10.372, 4.776, 13.852], [0.683, 2.048, 11.117], [6.698, 5.622, 6.299], [3.082, 10.198, 5.336], [0.434, 0.636, 10.254], [2.336, 0.606, 7.67], [7.375, 10.249, 11.807], [7.866, 4.524, 5.952], [1.445, 1.897, 12.52], [9.377, 0.523, 6.505], [7.292, 7.122, 5.943], [1.704, 3.716, 6.056], [3.676, 7.601, 5.203], [1.979, 0.696, 6.075], [0.12, 3.062, 16.35], [7.63, 6.017, 12.477], [3.804, 6.419, 7.383], [4.608, 0.813, 9.016], [4.089, 4.9, 13.762], [7.668, 1.059, 12.682], [8.884, 2.026, 6.052], [8.414, 7.812, 8.92], [9.402, 3.874, 7.962], [4.685, 5.792, 8.574], [0.396, 0.261, 5.927], [1.428, 3.226, 10.211], [4.485, 4.887, 15.302], [2.661, 4.949, 5.493], [9.754, 5.168, 8.867], [0.123, 4.007, 5.694], [2.115, 9.184, 18.534], [8.776, 2.263, 12.82], [5.543, 4.737, 12.963], [7.809, 7.39, 10.384], [7.172, 8.71, 6.375], [8.754, 6.384, 11.331], [4.137, 1.248, 11.688], [8.358, 9.813, 6.006], [4.127, 9.036, 5.882], [3.829, 6.07, 5.8], [2.122, 2.226, 5.499], [7.085, 4.832, 13.52], [4.533, 0.245, 10.558], [5.762, 9.239, 5.709], [9.726, 8.786, 9.14], [9.015, 9.742, 18.137], [7.252, 3.083, 18.245], [4.851, 1.465, 14.646], [3.814, 9.411, 22.263], [0.312, 5.53, 23.742], [2.061, 1.574, 23.366], [4.013, 8.549, 18.088], [7.309, 4.167, 22.273], [5.576, 5.805, 19.603], [2.062, 6.827, 23.371], [9.052, 5.577, 21.791], [7.314, 7.975, 23.797], [9.05, 0.326, 21.779], [0.312, 7.973, 23.793], [3.998, 9.626, 20.042], [0.311, 4.164, 22.268], [7.312, 9.728, 20.149], [5.631, 4.49, 18.051], [7.229, 1.732, 19.763], [5.564, 8.297, 21.982], [9.02, 7.187, 18.001], [2.06, 5.576, 21.787], [0.295, 7.005, 19.888], [0.203, 8.461, 18.422], [7.309, 2.722, 23.795], [7.311, 9.413, 22.263], [9.058, 3.051, 21.979], [8.995, 5.808, 19.657], [9.061, 8.297, 21.979], [0.31, 9.412, 22.264], [7.306, 0.28, 23.737], [0.205, 4.446, 20.076], [5.628, 0.769, 16.229], [0.208, 9.686, 20.111], [9.057, 1.576, 23.365], [5.56, 3.05, 21.981], [2.102, 0.429, 19.692], [5.563, 5.579, 21.789], [2.073, 4.225, 18.322], [8.978, 4.482, 18.041], [0.3, 3.146, 18.396], [3.604, 6.309, 13.064], [3.813, 0.277, 23.736], [2.063, 3.047, 21.976], [0.312, 2.72, 23.788], [9.041, 0.575, 19.705], [5.559, 0.327, 21.777], [3.812, 7.972, 23.793], [7.302, 4.423, 20.077], [2.062, 8.297, 21.978], [7.286, 6.953, 19.932], [5.563, 6.826, 23.375], [7.218, 2.051, 16.431], [0.974, 3.278, 14.6], [5.559, 1.573, 23.366], [1.268, 6.698, 17.638], [3.882, 4.496, 20.152], [0.303, 0.279, 23.735], [5.51, 0.572, 19.685], [9.107, 1.922, 18.166], [1.993, 5.781, 19.618], [5.308, 1.888, 18.008], [5.785, 7.224, 17.868], [0.44, 1.667, 19.819], [7.308, 5.53, 23.753], [9.06, 6.827, 23.375], [3.808, 2.719, 23.795], [3.812, 4.164, 22.27], [2.058, 0.324, 21.783], [0.772, 10.199, 16.609], [3.811, 5.529, 23.745], [3.702, 6.916, 19.366], [7.044, 9.997, 15.387], [5.476, 7.311, 11.865], [7.842, 3.518, 13.112], [2.109, 1.493, 15.145], [3.528, 7.202, 16.464], [1.07, 7.376, 15.154], [5.531, 6.296, 16.04], [5.735, 9.794, 18.018], [3.803, 3.176, 18.593], [8.591, 7.913, 15.088], [5.939, 7.681, 14.546], [1.848, 5.044, 15.578], [3.603, 10.263, 16.619], [7.374, 8.431, 18.562], [9.455, 5.917, 15.916], [3.371, 1.752, 13.397], [2.955, 3.767, 13.474], [3.724, 1.674, 19.964], [1.222, 6.421, 13.088], [9.197, 0.766, 16.036]]}, "structure_after_r2SCAN": {"cell_angstrom": [10.5, 10.5, 29.0], "elements": "O O Si O O O O Si O O O Si O O O Si O Si Si O O O O O O O Si O Si Si O O O Si O O Si O Si O Si O O O O Si O O Si O Si O O O O Si O O Si O O Si Si O O Si Si O Si Si O O O Hf O Hf O Hf Hf Hf Hf Hf O O O O O Hf O O O O O O O Hf O Hf O Hf O Hf O O Hf O Hf O Hf O O O Hf O O O O Hf O O O O O Hf O Hf Hf O O O Hf O Hf O O O O Hf O Hf O O O O O La O O O O Sc O Sc O O O O Sc La Sc O O La La", "tags": "01110110011110011111010011011001010100000110011000001100011110110000110111122212122222121112121122212221112212111122212212121121121111112222212111111111111111111111", "positions_angstrom": [[8.967, 6.445, 8.246], [2.121, 1.84, 17.651], [1.999, 6.83, 15.994], [4.999, 6.753, 9.805], [9.405, 0.626, 8.132], [9.949, 7.325, 11.739], [9.166, 5.132, 10.402], [9.169, 3.607, 6.377], [5.308, 5.463, 5.418], [9.671, 2.24, 13.93], [7.386, 9.044, 12.81], [7.218, 8.707, 14.463], [7.221, 5.29, 14.982], [7.286, 8.563, 8.009], [1.901, 3.538, 7.659], [2.124, 0.827, 16.312], [8.349, 10.357, 10.517], [1.996, 4.276, 9.064], [9.653, 10.37, 9.539], [3.313, 9.669, 10.054], [4.008, 9.13, 7.498], [3.557, 4.713, 9.249], [6.119, 5.39, 7.85], [0.86, 5.498, 8.919], [5.836, 10.018, 11.129], [9.557, 2.522, 11.308], [3.455, 10.267, 8.494], [10.301, 5.007, 13.613], [0.621, 2.082, 11.052], [6.698, 5.622, 6.299], [3.082, 10.198, 5.336], [0.412, 0.619, 10.272], [2.336, 0.606, 7.67], [7.347, 10.297, 11.764], [7.866, 4.524, 5.952], [1.352, 2.03, 12.477], [9.377, 0.523, 6.505], [7.292, 7.122, 5.943], [1.704, 3.716, 6.056], [3.676, 7.601, 5.203], [1.979, 0.696, 6.075], [0.088, 3.374, 16.134], [7.628, 6.113, 12.463], [3.804, 6.419, 7.383], [4.608, 0.813, 9.016], [4.004, 5.1, 13.656], [7.666, 1.104, 12.629], [8.884, 2.026, 6.052], [8.414, 7.812, 8.92], [9.402, 3.874, 7.962], [4.685, 5.792, 8.574], [0.396, 0.261, 5.927], [1.404, 3.212, 10.151], [4.374, 5.0, 15.197], [2.661, 4.949, 5.493], [9.754, 5.168, 8.867], [0.123, 4.007, 5.694], [2.067, 9.409, 18.313], [8.689, 2.384, 12.663], [5.47, 4.928, 12.876], [7.752, 7.39, 10.345], [7.172, 8.71, 6.375], [8.734, 6.431, 11.299], [4.036, 1.326, 11.612], [8.358, 9.813, 6.006], [4.127, 9.036, 5.882], [3.829, 6.07, 5.8], [2.122, 2.226, 5.499], [7.02, 4.912, 13.432], [4.485, 0.283, 10.552], [5.762, 9.239, 5.709], [9.726, 8.783, 9.137], [8.979, 9.964, 17.922], [7.23, 3.313, 18.011], [4.846, 1.683, 14.457], [3.774, 9.652, 22.036], [0.272, 5.771, 23.516], [2.021, 1.816, 23.139], [3.977, 8.79, 17.878], [7.269, 4.408, 22.046], [5.541, 6.058, 19.393], [2.022, 7.068, 23.144], [9.012, 5.819, 21.564], [7.274, 8.216, 23.571], [9.009, 0.568, 21.553], [0.271, 8.214, 23.566], [3.952, 9.872, 19.817], [0.271, 4.405, 22.041], [7.276, 9.974, 19.928], [5.645, 4.815, 17.756], [7.2, 1.974, 19.532], [5.524, 8.538, 21.755], [8.987, 7.397, 17.83], [2.02, 5.818, 21.56], [0.264, 7.246, 19.706], [0.163, 8.677, 18.23], [7.269, 2.963, 23.568], [7.271, 9.654, 22.036], [9.018, 3.292, 21.752], [8.953, 6.043, 19.451], [9.02, 8.538, 21.752], [0.27, 9.653, 22.037], [7.266, 0.521, 23.51], [0.164, 4.678, 19.85], [5.604, 0.984, 16.041], [0.168, 9.922, 19.893], [9.017, 1.818, 23.138], [5.52, 3.292, 21.754], [2.061, 0.656, 19.476], [5.523, 5.82, 21.562], [2.035, 4.467, 18.1], [8.942, 4.703, 17.838], [0.266, 3.38, 18.18], [3.569, 6.533, 12.992], [3.773, 0.518, 23.509], [2.023, 3.289, 21.749], [0.272, 2.962, 23.561], [9.002, 0.808, 19.479], [5.518, 0.569, 21.55], [3.772, 8.213, 23.566], [7.243, 4.655, 19.841], [2.022, 8.539, 21.752], [7.252, 7.195, 19.746], [5.523, 7.067, 23.149], [7.194, 2.242, 16.219], [0.897, 3.512, 14.353], [5.519, 1.814, 23.139], [1.215, 6.908, 17.452], [3.867, 4.724, 19.912], [0.263, 0.521, 23.509], [5.473, 0.825, 19.47], [9.078, 2.151, 17.938], [1.955, 6.02, 19.4], [5.283, 2.164, 17.8], [5.73, 7.484, 17.722], [0.404, 1.898, 19.599], [7.268, 5.772, 23.526], [9.02, 7.069, 23.148], [3.768, 2.961, 23.568], [3.772, 4.405, 22.043], [2.018, 0.566, 21.556], [0.738, 10.488, 16.4], [3.771, 5.771, 23.518], [3.649, 7.157, 19.176], [6.963, 10.124, 15.254], [5.484, 7.405, 11.821], [7.67, 3.587, 12.873], [2.099, 1.786, 14.993], [3.503, 7.399, 16.311], [1.069, 7.754, 15.018], [5.497, 6.311, 16.016], [5.697, 10.047, 17.818], [3.743, 3.398, 18.369], [8.555, 8.059, 15.032], [5.92, 7.734, 14.497], [1.75, 5.376, 15.306], [3.565, 10.514, 16.425], [7.335, 8.661, 18.353], [9.443, 6.045, 15.766], [3.324, 1.978, 13.28], [2.873, 3.992, 13.28], [3.681, 1.912, 19.75], [1.194, 6.75, 12.974], [9.15, 0.929, 15.834]]}, "run_times": ["melt and quench of 2 cells with the learned potential PET-MAD, 64 runs (164 atoms): 2,180 to 5,998 s each on 4 vCPUs (AMD EPYC, Intel Xeon).", "r²SCAN relaxation, 128 runs (164 atoms): 141 to 934 s each on 16 vCPUs (AMD EPYC, Intel Xeon).", "HSE06 single point, 4 runs (164 atoms): 595 to 769 s each on 16 vCPUs (AMD EPYC, Intel Xeon)."]}